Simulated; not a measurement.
{"formula": "YAg8Al4", "space_group": "I4/mmm", "property": "Bader charges", "method": {"name": "r²SCAN, with Bader's analysis of the density", "program": "our DFT code", "known_error": "In our tests on over 100 crystals, our DFT code's and VASP's mean charges of an element differed by 0.01 e in the median, and by about 0.3 e at most, in perchlorates, where our DFT code's match a calculation with all the electrons."}, "notes": ["Sites are numbered by element in the order of the structure's list, and are given only where an element's atoms differ by 0.05 e or more.", "A Bader charge is not an oxidation state: in a salt it's usually smaller, and in an alloy it also counts how the atoms share the space.", "Our own script averages the atoms' charges, and gives any maximum of the density on a bond between two like atoms of a non-metal or metalloid to those atoms.", "Electrons between the atoms, as in an electride, count as an atom's unless the density has a maximum there."], "structure": {"cell": {"a": 9.229, "c": 5.357}, "sites": [["Y", "2a", 0, 0, 0], ["Ag", "8i", 0.3432, 0, 0], ["Ag", "8j", 0.2828, 0.5, 0], ["Al", "8f", 0.25, 0.25, 0.25]], "relaxed_in": "r²SCAN", "starting_structure": "a calculated one from the Open Quantum Materials Database"}, "values": {"mean_charges_e": {"Y": 1.76, "Ag": -0.7, "Al": 0.96}, "charges_of_unlike_sites_e": {"Ag1": -0.53, "Ag2": -0.86}, "mean_basin_volumes_Å3": {"Y": 16.4, "Ag": 20.8, "Al": 11.4}}, "ground_state": {"method": "r²SCAN", "program": "our DFT code", "energy_above_hull_meV_per_atom": 0, "magnetic_order": "none"}, "run_times": {"this_property": ["Our DFT code, r²SCAN single point with Bader charges (13 atoms, 384 k-points): 41 s on 4 vCPUs (AMD EPYC)."]}}